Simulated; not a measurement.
{"formula": "Hf2Ir3Al9", "space_group": "Cmcm", "property": "electric field gradients and quadrupole couplings", "method": {"name": "r²SCAN", "program": "dft", "known_error": "These runs use's own PAW data, which differ from the ground state's."}, "notes": ["The gradients are for atoms at rest. Vzz is the tensor's principal value of largest size. A coupling is the size of eQVzz/h, for the isotope's tabulated quadrupole moment Q (Stone, IAEA, INDC(NDS)-0833, 2021). A site's number counts its element's sites in the structure's order.", "Spin–orbit coupling is left out, which can move the gradients at and beside Hf and Ir. In our tests it moved some heavy elements' by next to nothing, and Bi's in Bi₂Se₃ by over half."], "caution": "Some of these results are doubtful; see the notes after them.", "structure": {"cell": {"a": 12.841, "b": 7.449, "c": 9.137}, "sites": [["Hf", "8g", 0.1605, 0.1671, 0.25], ["Ir", "4a", 0, 0, 0], ["Ir", "8e", 0.3267, 0, 0], ["Al", "4c", 0, 0.8746, 0.25], ["Al", "8f", 0, 0.332, 0.057], ["Al", "8g", 0.1072, 0.5537, 0.25], ["Al", "16h", 0.1682, 0.1667, 0.577]], "relaxed_in": "r²SCAN", "starting_structure": "a guess, made by putting other elements into another crystal's structure, and relaxing or resizing it with learned potentials"}, "values": {"sites": {"Hf": {"Vzz_1e21_V_per_m2": -5.19, "asymmetry": 0.23, "isotope": "177Hf", "quadrupole_coupling_size_MHz": 423, "highest_NQR_line_MHz": 90.2}, "Ir1": {"Vzz_1e21_V_per_m2": -12.4, "asymmetry": 0.33, "Vzz_axis": "at 47° to its shortest bond (to Al)", "isotope": "191Ir", "quadrupole_coupling_size_MHz": 245, "highest_NQR_line_MHz": 125}, "Ir2": {"Vzz_1e21_V_per_m2": 8.56, "asymmetry": 0.78, "Vzz_axis": "at 44° to its shortest bond (to Al)", "isotope": "191Ir", "quadrupole_coupling_size_MHz": 169, "highest_NQR_line_MHz": 92.7}, "Al1": {"Vzz_1e21_V_per_m2": -2.45, "asymmetry": 0.41, "isotope": "27Al", "quadrupole_coupling_size_MHz": 8.69, "highest_NQR_line_MHz": 2.53}, "Al2": {"Vzz_1e21_V_per_m2": 3.66, "asymmetry": 0.15, "isotope": "27Al", "quadrupole_coupling_size_MHz": 13.0, "highest_NQR_line_MHz": 3.88}, "Al3": {"Vzz_1e21_V_per_m2": -2.8, "asymmetry": 0.47, "isotope": "27Al", "quadrupole_coupling_size_MHz": 9.93, "highest_NQR_line_MHz": 2.86}, "Al4": {"Vzz_1e21_V_per_m2": 1.89, "asymmetry": 0.16, "isotope": "27Al", "quadrupole_coupling_size_MHz": 6.69, "highest_NQR_line_MHz": 2.0}}}, "ground_state": {"method": "r²SCAN", "program": "dft", "energy_above_hull_meV_per_atom": 0, "magnetic_order": "none"}, "notes_on_the_results": {"notes": ["By Löwdin's projections in the DFT code, Ir1's d orbitals hold 8.18 electrons, and dxy + dx²−y² − (dxz + dyz)/2 − dz² is −0.03, with z along the axis of Vzz; Ir2's d orbitals hold 8.19 electrons, and dxy + dx²−y² − (dxz + dyz)/2 − dz² is +0.01, with z along the axis of Vzz. These counts move charge from anions to cations, so they compare only between sites with like neighbours, and to about 0.03 electron. A positive imbalance makes Vzz more positive, but uneven p orbitals, which aren't counted, often outweigh it.", "The gradient at Ir1 and Ir2 is less sure than the known error says.", "At Hf, Al1, Al2, Al3 and Al4, a coarser mesh of k-points may change the gradient by up to a quarter, or by 0.04 × 10²¹ V/m² where it is small."]}, "run_times": {"this_property": ["r²SCAN single point with electric field gradients (28 atoms, 240 k-points): 2.0 min on 4 vCPUs (Intel Xeon).", "r²SCAN single point with electric field gradients on a coarser k-mesh as a check (28 atoms, 144 k-points): 47 s on 4 vCPUs (Intel Xeon).", "r²SCAN single point (28 atoms, 240 k-points): 41 s on 16 vCPUs (Intel Xeon).", "Together these used 22 vCPU-minutes."]}}